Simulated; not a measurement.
{"formula": "Dy2O3", "space_group": "Ia-3", "property": "point defect", "of": {"defect": "interstitial Dy"}, "method": {"name": "r²SCAN supercell at one k-point, searched from several starting structures in PBEsol, corrected for its size, and set against HSE06's band edges, with the energies of the states that are stable or nearly so from a larger supercell of 160 atoms, with the 4f electrons of Dy held in the core, as many as Dy³⁺ has", "program": "VASP 6.6.1, with our DFT code for the band edges and the permittivity, and pydefect 0.10.1 for the correction", "known_error": "This sort of defect wasn't checked systematically, but donors' levels deeper than 0.1 eV were 0.4 eV from measured ones on average, and anion vacancies' 0.6 eV; any level at which the 4f shell of Dy gains or loses an electron is missing, and so is any charge that needs one; formation energies were 0.5 eV off for Schottky and Frenkel pairs, nearly all in halides, and a like calculation of neutral oxygen vacancies was 0.8 eV off; those tests had no larger supercell."}, "notes": ["Aligned by the mean electrostatic potential, HSE06's valence-band top lies 0.71 eV below r²SCAN's, and its conduction-band bottom 0.25 eV above r²SCAN's, whose gap is 4.52 eV with the supercell's settings. The 4f electrons of Dy are held in the core, so any band edge, level or trapping that they would bring is left out. Unless it is said below, a deep level stays put while those edges move, so its depth changes by that edge's shift.", "The remaining notes are on the crystal's structure and ground state.", "Dy is calculated as trivalent, with its 4f electrons held in the core, so their moment and levels are left out. Its PAW file is pslibrary's, regenerated with an added f projector that was set by agreement with VASP.", "The gap in r²SCAN is usually too narrow, but the 4f levels that are left out, above all Pr's and Tb's, can really lie inside a wide gap, and make the real one narrower still."], "caution": "Some of these results are doubtful; see the notes after them.", "structure": {"cell": {"a": 10.598}, "sites": [["Dy", "8a", 0, 0, 0], ["Dy", "24d", 0.2825, 0, 0.25], ["O", "48e", 0.0986, 0.141, 0.6295]], "relaxed_in": "r²SCAN", "starting_structure": "a calculated one from the Materials Project"}, "values": {"host_band_gap_eV": 5.48, "stable_charges": [3, 2, 1, 0, -1], "transition_levels": [{"charges": "+3/+2", "above_valence_band_eV": 3.91, "below_conduction_band_eV": 1.57}, {"charges": "+2/+1", "above_valence_band_eV": 4.56, "below_conduction_band_eV": 0.92}, {"charges": "+1/0", "above_valence_band_eV": 4.64, "below_conduction_band_eV": 0.84}, {"charges": "0/-1", "above_valence_band_eV": 5.15, "below_conduction_band_eV": 0.33}], "formation_energy_with_fermi_level_at_valence_band_top_eV": {"+3": -8.55, "+2": -4.64, "+1": -0.07, "0": 4.57, "-1": 9.72}, "formation_energy_with_fermi_level_in_mid_gap_eV": -0.32, "growth_for_these_energies": {"favours_the_defect": "most", "chemical_potentials_from_elements_at_0_K_eV": {"Dy": 0.0}, "in_equilibrium_with": ["elemental Dy"]}, "opposite_growth": {"chemical_potentials_from_elements_at_0_K_eV": {"Dy": -8.13}, "in_equilibrium_with": ["O₂ gas at 1000 K and 1 bar"], "adds_to_formation_energy_eV": 8.13}, "unpaired_electrons_outside_4f_shells": {"+3": 0, "+2": 1, "+1": 0, "0": 1, "-1": 2}, "capture_of_a_carrier": {"charge_before": 2, "captures": "hole", "zero_phonon_line_eV": 3.91, "relaxation_energy_eV": 0.89, "mean_phonon_energy_meV": 50, "huang_rhys_factor": 18.0, "classical_barrier_to_nonradiative_capture_eV": 2.55, "emission_peak_if_radiative_eV": 3.02, "emission_width_at_300_K_eV": 0.57}}, "ground_state": {"method": "r²SCAN", "program": "our DFT code", "energy_above_hull_meV_per_atom": 0, "magnetic_order_without_4f_moments": "none"}, "notes_on_the_results": {"notes": ["Charges from +3 to −1 were calculated, in a supercell of 80 atoms whose images lie 10.6 Å apart. There, at one mean-value k-point, away from Γ, VASP relaxed 15 defect structures with PBEsol, and then, with r²SCAN, the best at each charge that the defect held. A relaxation stops, often at its first step in the second functional, once it is predicted to gain under 4 meV more in the first or 8 meV in the second, and that gain is counted. One that runs out of steps may have up to 50 meV left. The size correction (after Kumagai and Oba) uses a static permittivity of 12.8.", "With r²SCAN, VASP also relaxed the states that are stable or nearly so in a larger supercell, of 160 atoms whose images lie 15.0 Å apart, and corrected them likewise. That changed their energies by −0.10 eV at +3, +0.02 eV at +2, +0.04 eV at +1, +0.01 eV at 0 and +0.11 eV at −1. The results include those changes, while the structures, the relaxation that follows a capture and any other state's energy are the first cell's. Counting from the valence-band top, the first cell alone gave (+3/+2) at 3.79 eV; (+2/+1) at 4.54 eV; (+1/0) at 4.68 eV; (0/−1) at 5.05 eV. A still larger cell might move (+3/+2) by up to as much again, either way.", "At a charge of +3, it has 6 O at 2.20 to 2.33 Å. At a charge of +2, with one unpaired electron and 49% of the atoms' spin on one Dy, it has 6 O at 2.21 to 2.40 Å, and one Dy atom has moved 0.8 Å away from it. At a charge of +1, it has 6 O at 2.23 to 2.43 Å, and one Dy atom has moved 0.8 Å away from it. At a charge of 0, with one unpaired electron and 40% of the atoms' spin on three Dy, it has 6 O at 2.19 to 2.35 Å. At a charge of −1, with two unpaired electrons and 61% of the atoms' spin on six Dy, it has 6 O at 2.20 to 2.37 Å, and one Dy atom has moved 0.7 Å away from it.", "At a charge of +2 the defect can capture a hole from the valence-band top, which frees 3.91 eV. The atoms then move, by 3.5 amu^½ Å in mass-weighted distance, and give 0.89 eV to phonons, so the emission peaks at 3.02 eV. Of that relaxation, 0.18 eV is the correction for the cell's size, mostly for the ions' polarisation beyond it. The motion and its forces are only those within the cell. By the forces that set off that motion, the phonons' mean energy is 50 meV, and so the Huang–Rhys factor is 18. That makes the band 0.50 eV wide at half its height in the cold, and 0.57 eV at 300 K. The two states' parabolas cross 2.6 eV up, which is the classical barrier to capture without light. Any error in HSE06's gap passes into these energies. Stiff modes rule the phonons' mean energy, so the Huang–Rhys factor is a lower bound. This isn't the light of a transition within Dy's own d or f shells, which wasn't calculated. The hole is taken from its band's edge, though by this method it first traps itself in this crystal, by 0.48 eV, which would lower the zero-phonon line by as much. In our tests in GaN, this method's emission peaks were 0.15 to 0.9 eV too low.", "O₂ is taken as no richer than at 1000 K and 1 bar, and all else is at 0 K. With the Fermi level less than 2.85 eV above the valence-band top its energy is below zero, so it would form until it had pushed the Fermi level back.", "The size correction reaches 1.6 eV in the first supercell, so the energy at a charge of +3 is less sure. The charge +1 is stable by only 0.04 eV, which is within this method's error, so it may not be stable at all. Each charge's spin was chosen in PBEsol, at a k-point that splits degenerate levels, so a higher one may be the true one. Only its likeliest places were calculated, so a lower one may have been missed. Only the nearest neighbours are listed, so longer bonds may be left out. HSE06 often makes so wide a gap too narrow, by a few tenths of an eV or, in the widest, by over 2 eV, so levels may lie further from one edge or both than is given, and one just inside the true gap may be missed. The edges' error also passes into the formation energies of charged states, and of those with a shallow or localised carrier.", "The remaining notes are on the crystal's structure and ground state.", "Only estimates put some other structures of this formula higher, so one may still be lower. They rest partly on a stored DFT result in VASP's r²SCAN+rVV10, shifted by a fit to the scale of our DFT code's r²SCAN, and partly on a structure that a learned potential relaxed, and DFT didn't."]}, "run_times": {"this_property": ["Our DFT code, r²SCAN single point (40 atoms, 3×3×3 k-mesh): 10 s on 4 vCPUs (AMD EPYC).", "Our DFT code, HSE06 single point with band energies (40 atoms, 2×2×2 k-mesh, bands at 2 k-points): 2.6 min on 16 vCPUs (AMD EPYC).", "Our DFT code, r²SCAN single point with band energies (40 atoms, 32 k-points, bands at 4 k-points): 18 s on 4 vCPUs (AMD EPYC).", "Our DFT code, r²SCAN DFPT Γ-point phonons, permittivity and Born charges with their ground state (40 atoms, 3×3×3 k-mesh): 9.3 min on 16 vCPUs (AMD EPYC).", "pydefect, finite-size charge corrections, 23 runs: 2 to 3 s each on 4 vCPUs, summing to 54 s.", "Its runs, timed or not, include those on the perfect crystal, and any on an element, but not those behind its hull of competing phases."]}}